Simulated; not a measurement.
{"formula": "Pd7Se4", "space_group": "P2_12_12", "property": "a calculation that gave no result", "of": {"calculation": "the vibrations' shifts with pressure"}, "method": {"name": "the vibrations' shifts with pressure, for the crystal as relaxed in r²SCAN", "program": "dft"}, "structure": {"cell": {"a": 7.038, "b": 10.36, "c": 5.3}, "sites": [["Pd", "2a", 0, 0, 0.177], ["Pd", "4c", 0.0865, 0.2263, 0.4935], ["Pd", "4c", 0.1259, 0.6328, 0.8378], ["Pd", "4c", 0.1888, 0.4172, 0.1482], ["Se", "2a", 0, 0, 0.6717], ["Se", "2b", 0, 0.5, 0.4999], ["Se", "4c", 0.1746, 0.7803, 0.1843]], "relaxed_in": "r²SCAN", "starting_structure": "a calculated one from the Materials Project"}, "ground_state": {"method": "r²SCAN", "program": "dft", "energy_above_hull_meV_per_atom": 0, "magnetic_order": "none"}, "notes_on_the_results": {"notes": ["It was stopped before it finished."]}, "run_times": {"this_calculation": ["r²SCAN relaxation in a fixed cell, 6 runs (22 atoms, 240 k-points): from 68 s to 2.8 min (both of those: 4 steps) on 16 vCPUs, summing to 13 min.", "r²SCAN DFPT Γ-point phonons with their ground state (22 atoms, 240 k-points): 3.7 h on 16 vCPUs (AMD EPYC).", "r²SCAN DFPT Γ-point phonons with their ground state, unfinished (22 atoms, 240 k-points): 5.0 h on 16 vCPUs (Intel Xeon).", "Together these used 143 vCPU-hours."]}}